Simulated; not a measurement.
{"film": "hydrogenated amorphous silicon, with 10% H", "gas": "HCl", "method": "Plane-wave PAW DFT in VASP 6.6.1, at Γ, in fixed periodic cells with one neutral molecule or atom of the gas. The learned potential PET-MAD-S 1.6, with D3, proposed the sites and paths, and chose the optimiser's steps. Any structure here was then relaxed on r²SCAN+rVV10's own forces, with a cutoff of 400 eV and VASP's standard PAW datasets for most non-metals. Those settings also gave the vibrations, and leave multiple bonds such as N₂'s about 1% too long. Energies are single points at those structures, with more accurate datasets and a cutoff of 600 eV, in r²SCAN+rVV10, rev-vdW-DF2, PBE0-D3(BJ) and r²SCAN. The last lacks long-range dispersion, and any of them may prefer another site or path than the first's. Spin is assumed to be absent. Energies have no zero-point or thermal term, unless they say so.", "cells": "The film is modelled by 6 periodic cells, with no surface, which were chosen from 20 for a low energy, a wide gap and few dangling bonds. First learned NEP potentials quenched them from the melt at a median of about 20 K/ps and a chosen density, with springs against gas molecules, and the learned PET-MAD-S 1.6 annealed those. r²SCAN, in an earlier build of our DFT code, then aged each by keeping whichever of over 100 local disturbances lowered it, and r²SCAN+rVV10 relaxed it to zero stress. This case tried 5 of them, with their atoms relaxed again in VASP.", "check_against_measurements": "This case has no verdict of its own. r²SCAN+rVV10's medians, with zero-point energy, were compared with measurements by marks that were set beforehand. For He, Ne, H₂, O₂, Ar and N₂ in plain, melt-quenched amorphous SiO₂ they're 0.07 eV from silica glass's heats of solution on average, and five bind too strongly. That passes the mark of 0.1 eV, but is 64% of their mean size, so it shows little more than that they're small. SiO₂ of ordinary density that was built by bond switching does the same.", "known_errors": "These are in r²SCAN+rVV10, with percentages of the values' mean size. A case's cells scatter by 0.12 eV (33%) on average, as a standard deviation, so a median of five is itself rough. In cells of 22 films, nearly all of light elements, eight k-points, relaxing at the final settings, or single points in a second code (our DFT code) each moved the value by at most 0.006 eV (under 2%) on average, as did eight copies of the cell with one molecule, in the learned potential. A harder search from another seed found a site more than 0.05 eV lower in 1 of 30 cells, by 0.38 eV (57% of that one).", "film_alone": {"atoms_in_a_cell": {"H": 12, "Si": 108}, "density_g_per_cm3": 2.16, "median_gap_at_Γ_eV": {"r²SCAN+rVV10": 1.17, "rev-vdW-DF2": 1.01, "PBE0-D3(BJ)": 2.23, "r²SCAN": 1.18}}, "definitions": "A cell's energy of solution is that of moving one molecule or atom from the vacuum to the lowest site found in that cell, and is negative where it binds. The gas has to stay whole, with no new covalent bond, though it may bind to a metal's ion, and H₂O, NH₃, HF and H₂ to any cation. The potential relaxed it from dozens of starts in each cell, and r²SCAN+rVV10 from the lowest few of those. A real film also has rare sites that cells so small lack, which could hold the first of a gas more tightly. The gas's vibrations are harmonic, with the film held. One whose force constant is negative or under 0.05 eV/Å² is listed as soft, and is raised to that wherever it's used. The film's strain energy is that of its atoms as they stand, with the gas taken away, minus the relaxed film's. Two of the film's atoms count as bonded up to 0.33 Å beyond their covalent radii's sum, but not a metal to a metal, Si or Ge, nor two cations that only share an edge. A bond is listed as broken or made only if their distance also changes by more than 0.5 Å.", "cells_with_a_value": 5, "doubts": ["Some of these results are doubtful; see the notes after them."], "free_gas_in_r²SCAN+rVV10": {"bonds_Å": [1.277], "wavenumbers_per_cm": [2950]}, "median_energy_of_solution_eV": {"r²SCAN+rVV10": -0.17, "rev-vdW-DF2": -0.17, "PBE0-D3(BJ)": -0.25, "r²SCAN": 0.11}, "methods_with_dispersion_agree": {"on_the_sign": true, "spread_eV": 0.08, "as_a_percent_of_r²SCAN+rVV10's": 47}, "r²SCAN+rVV10's_median_with_the_gas's_zero-point_energy_eV": -0.14, "by_cell": {"cell 1": {"energy_above_the_free_gas_eV": {"r²SCAN+rVV10": -0.17, "rev-vdW-DF2": -0.17, "PBE0-D3(BJ)": -0.25, "r²SCAN": 0.11}, "r²SCAN+rVV10": {"zero-point_energy_above_the_free_gas's_eV": 0.02, "gas's_wavenumbers_per_cm": [60, 100, 160, 460, 550, 2000], "gas's_bonds_Å": [1.346], "nearest_contacts_Å": "H···Si 2.23, H···Si 2.35, Cl···H 2.45, Cl···H 2.55, Cl···H 2.75, H···H 2.92", "gas's_Bader_charge": -0.15, "from_its_centre_to_the_untouched_film's_nearest_atom_Å": 2.38, "film's_largest_move_Å": "Si 0.21", "film's_strain_energy_eV": 0.1, "film's_bonds_changed": "none", "gas's_atoms_from_its_centre_Å": "Cl -0.03 0.01 -0.01; H 1.22 -0.18 0.44", "film's_atoms_within_4_Å_of_that_centre": "H -2.19 -0.02 -1.17; H 0.10 -0.48 -2.51; H -2.41 -0.65 1.22; H -0.43 -2.53 1.55; Si 2.34 1.37 1.59; H 1.55 -2.85 -0.68; Si 3.27 -0.75 1.43; H 2.75 0.95 -2.23; Si 0.80 1.47 3.36; Si 0.10 -2.36 2.94; Si -0.69 -0.14 -3.72; Si -2.70 -0.40 2.66; Si -3.66 0.23 -1.07; Si -0.68 -0.30 3.79; Si 2.45 3.08 -0.08"}}, "cell 2": {"energy_above_the_free_gas_eV": {"r²SCAN+rVV10": 0.33, "rev-vdW-DF2": 0.23, "PBE0-D3(BJ)": 0.18, "r²SCAN": 0.63}, "r²SCAN+rVV10": {"zero-point_energy_above_the_free_gas's_eV": 0.0, "gas's_wavenumbers_per_cm": [60, 130, 220, 460, 560, 1570], "gas's_bonds_Å": [1.387], "nearest_contacts_Å": "H···Si 2.07, H···Si 2.12, H···Si 2.77, Cl···Si 2.87, H···Si 2.94, Cl···Si 3.20", "gas's_Bader_charge": -0.28, "from_its_centre_to_the_untouched_film's_nearest_atom_Å": 2.78, "film's_largest_move_Å": "Si 0.14", "film's_strain_energy_eV": 0.15, "film's_bonds_changed": "none", "gas's_atoms_from_its_centre_Å": "Cl 0.00 -0.04 0.01; H 0.14 1.27 -0.44", "film's_atoms_within_4_Å_of_that_centre": "Si 0.23 -2.90 0.09; Si -1.27 2.82 -0.71; Si -0.92 -2.32 2.06; Si -2.38 1.05 -1.94; Si 2.84 1.60 0.12; Si 1.15 3.06 -0.67; Si 2.33 0.98 2.33; Si 2.56 -2.37 -0.03; Si -2.50 -0.54 2.38; Si -3.18 -1.12 -1.24; Si -1.57 -2.88 -1.49; Si 3.60 -0.42 -0.96; Si -0.61 1.09 -3.58; Si 0.43 2.31 2.99; Si -1.91 1.72 2.88"}}, "cell 3": {"energy_above_the_free_gas_eV": {"r²SCAN+rVV10": -0.4, "rev-vdW-DF2": -0.42, "PBE0-D3(BJ)": -0.43, "r²SCAN": -0.11}, "r²SCAN+rVV10": {"zero-point_energy_above_the_free_gas's_eV": 0.02, "gas's_wavenumbers_per_cm": [60, 80, 110, 180, 230, 2690], "gas's_bonds_Å": [1.297], "nearest_contacts_Å": "Cl···H 2.56, H···Si 2.74, Cl···H 2.84, H···Si 2.84, H···Si 2.88, Cl···H 3.15", "gas's_Bader_charge": -0.06, "from_its_centre_to_the_untouched_film's_nearest_atom_Å": 2.52, "film's_largest_move_Å": "H 0.09", "film's_strain_energy_eV": 0.02, "film's_bonds_changed": "none", "gas's_atoms_from_its_centre_Å": "Cl 0.00 -0.03 0.01; H 0.11 1.17 -0.44", "film's_atoms_within_4_Å_of_that_centre": "H -0.64 -2.39 0.80; H -2.03 0.68 1.88; H -0.41 -1.53 -2.72; H 1.46 -2.18 1.97; H -2.19 -2.11 -1.66; Si 2.73 1.44 -1.62; H -2.95 -1.06 1.57; Si 0.41 2.42 2.88; Si 0.94 2.50 -2.69; H -3.76 0.69 0.32; Si 2.87 -2.10 1.49; Si -1.38 2.98 -2.06; Si -0.72 -0.53 -3.77; Si -1.90 1.74 2.91; Si -0.96 -3.81 0.49"}}, "cell 4": {"energy_above_the_free_gas_eV": {"r²SCAN+rVV10": 0.03, "rev-vdW-DF2": 0.0, "PBE0-D3(BJ)": -0.06, "r²SCAN": 0.32}, "r²SCAN+rVV10": {"zero-point_energy_above_the_free_gas's_eV": 0.03, "gas's_wavenumbers_per_cm": [80, 100, 170, 280, 320, 2430], "gas's_bonds_Å": [1.313], "nearest_contacts_Å": "H···H 2.34, H···Si 2.44, H···Si 2.66, Cl···H 2.74, H···H 2.78, Cl···H 2.94", "gas's_Bader_charge": -0.09, "from_its_centre_to_the_untouched_film's_nearest_atom_Å": 2.2, "film's_largest_move_Å": "H 0.34", "film's_strain_energy_eV": 0.13, "film's_bonds_changed": "none", "gas's_atoms_from_its_centre_Å": "Cl 0.00 -0.04 0.00; H -0.04 1.28 0.01", "film's_atoms_within_4_Å_of_that_centre": "H 0.76 1.07 -2.18; H -2.15 -1.29 1.14; H -2.16 0.88 -1.75; H 2.67 -0.33 1.18; Si -1.89 -0.81 2.53; Si 0.93 0.11 -3.30; Si 2.28 -0.23 2.62; Si 0.32 -1.35 3.21; Si 1.07 -3.35 -0.45; Si 0.76 -2.19 -2.69; Si -0.19 2.83 2.17; Si 0.62 3.62 -0.08; H -2.33 -2.81 -0.78; H 3.25 1.93 -0.74; Si -2.05 1.46 2.97; Si 0.33 -3.36 1.97"}}, "cell 5": {"energy_above_the_free_gas_eV": {"r²SCAN+rVV10": -0.32, "rev-vdW-DF2": -0.4, "PBE0-D3(BJ)": -0.4, "r²SCAN": -0.03}, "r²SCAN+rVV10": {"zero-point_energy_above_the_free_gas's_eV": 0.03, "gas's_wavenumbers_per_cm": [60, 80, 110, 400, 430, 2370], "gas's_bonds_Å": [1.317], "nearest_contacts_Å": "H···Si 2.49, H···H 2.68, Cl···H 2.77, Cl···H 2.84, H···Si 2.90, H···H 2.99", "gas's_Bader_charge": -0.08, "from_its_centre_to_the_untouched_film's_nearest_atom_Å": 2.52, "film's_largest_move_Å": "Si 0.40", "film's_strain_energy_eV": 0.07, "film's_bonds_changed": "none", "gas's_atoms_from_its_centre_Å": "Cl 0.03 -0.02 0.02; H -0.92 0.63 -0.63", "film's_atoms_within_4_Å_of_that_centre": "H -2.17 -1.54 0.29; H 2.65 0.51 0.73; H 0.28 2.64 0.98; H 0.32 -2.16 2.15; H 2.76 -1.24 1.33; Si 0.79 -1.79 -2.86; H -0.19 1.61 3.20; H -2.65 2.09 1.32; Si 0.28 3.71 -0.05; Si -3.41 -1.48 -0.54; Si -2.48 2.27 -1.68; Si 3.36 1.74 0.28; Si -0.67 1.98 -3.18; Si 1.10 3.01 -2.11; H -1.97 -1.19 3.09; Si 2.97 1.59 -2.07"}}}, "notes_on_the_results": {"doubts": ["The gas broke up or bonded to the film in 301 of the learned potential's 904 relaxations to a site. Those runs are left out. Many starts force it into tight places, so that share isn't a likelihood. Such a reaction could hold it more tightly, or carry it through in another form."]}, "run_times": ["r²SCAN+rVV10 relaxation and vibrations of the free gas, in VASP (2 atoms): 303 s on 16 vCPUs (Intel Xeon).", "single points in r²SCAN+rVV10, then rev-vdW-DF2, then r²SCAN, then PBE0-D3(BJ), in VASP, 13 runs (2 to 122 atoms): 176 to 3,715 s each on 16 vCPUs (AMD EPYC, Intel Xeon).", "r²SCAN+rVV10 relaxation of the film alone, in VASP, 7 runs (120 atoms): 241 to 601 s each on 16 vCPUs (AMD EPYC, Intel Xeon).", "the search for sites and paths with the learned potential PET-MAD-S 1.6, 5 runs (122 atoms): 1,035 to 9,180 s each on 16 vCPUs (AMD EPYC, Intel Xeon).", "r²SCAN+rVV10 relaxation of the gas at a site, in VASP, 12 runs (122 atoms): 168 to 707 s each on 16 vCPUs (AMD EPYC, Intel Xeon).", "single points in r²SCAN+rVV10, in VASP, 7 runs (120 atoms): 368 to 669 s each on 16 vCPUs (AMD EPYC, Intel Xeon).", "r²SCAN+rVV10 vibrations of the gas in the held film, in VASP, 7 runs (122 atoms): 979 to 1,548 s each on 16 vCPUs (AMD EPYC, Intel Xeon).", "r²SCAN+rVV10 search for the saddle at a top, in VASP, 8 runs (122 atoms): 601 to 3,648 s each on 16 vCPUs (AMD EPYC, Intel Xeon).", "r²SCAN+rVV10 relaxations from both sides of the highest top, in VASP, 2 runs (122 atoms): 2,085 to 2,718 s each on 16 vCPUs (Intel Xeon)."]}